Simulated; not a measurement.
{"material": "amorphous Al₀.₆B₀.₄O₁.₅ on GaN", "family": "amorphous insulators on GaN and silicon carbide", "design": {"channel": "GaN", "host": "Al", "guest": "B", "share": 0.4, "nitrogen": 0}, "what": "one periodic stack of amorphous Al₀.₆B₀.₄O₁.₅ and GaN(0001), with two interfaces", "formula": "Al31Ga120B21H18N120O87", "method": "Quenched from the melt with the learned potential PET-MAD, and partly relaxed in r²SCAN with the channel's inner planes held. The barriers use this stack's line-up, HSE06 edges for the channel, and dielectric-dependent PBE0 edges for the vibrating glass. The channel is two mirrored halves, whose backs are capped with hydrogen and face each other across a gap.", "check_against_measurements": {"summary": "Barriers for holes were compared with 18 photoemission values from three groups, mostly of simple oxides on GaN. A change of insulator within one group's values was 0.63 eV off, against 1.03 eV for predicting no change, but among the metal oxides alone it was hardly better than predicting no change. Barriers for electrons failed the same check (1.6 eV off, no better than no change), and oxynitrides, the interface's own dipole and the other properties are unchecked.", "properties": {"barrier for holes": {"bar": "missed, with an error in a change of 0.63 eV, where 0.5 was allowed and predicting no change gives 1.03", "least_change_taken_as_resolved": "0.65 eV"}}, "failed": {"barrier for electrons": "an error in a change of 1.63 eV, against a bar of 0.50 and 1.60 for predicting no change"}}, "known_limit": "Against 12 measured cases on GaN and SiC, ten of this method's conduction edges were within about 0.8 eV, as often high as low. MgO's was about 3 eV too low, and that of an oxide of Al and Ti 1.5 eV too high. So a change in the barrier for electrons between insulators was no better than predicting none.", "caveats": ["By our own rule, a cell is partly crystallised if its cations' strongest Bragg peak is over half a perfect crystal's. Glassy ones have 0.15 to 0.4 of it, and some lie between.", "The hybrid's gaps of these glasses can miss those of real films by about 2 eV either way. Silica's is 9.9 eV against a measured 8.9 (Afanas'ev and Stesmans, 2000), and MgO's barriers on GaN are 2.3 eV for holes and 0.1 for electrons, against a measured 1.2 and 2.8 (Supardan and colleagues, 2019)."], "against_photoemission": "This very pair wasn't compared. In the check's Al₂O₃ on GaN, the insulator's conduction edge over the channel's valence edge is 0.13 eV above the median of 3 series of measurements (whose values span 0.8 eV), and the barrier for holes is within 0.1 eV of the median of 2 series of measurements (whose values span 0.8 eV). In the check's Al₀.₆₄Ti₀.₃₆O₁.₆₈ on GaN, the insulator's conduction edge over the channel's valence edge is 1.55 eV above one group's measured value, and the barrier for holes is 0.66 eV above one group's measured value. This design may miss by another amount.", "quench_ps": 13.8, "partly_crystallised": false, "strongest_bragg_peak_of_the_cations": 0.22, "barriers_ev": {"electrons": 3.131, "holes": 2.039}, "r2scan_gap_at_one_k_point_ev": 2.331, "largest_force_left_ev_angstrom": 0.153, "structure_from_learned_potential": {"lattice_angstrom": [[9.567, 5.524, 0.0], [-9.567, 5.524, 0.0], [0.0, 0.0, 44.95]], "sites_fractional": [["Ga", 0.9978, 0.4963, 0.6238], ["Ga", 0.1639, 0.8269, 0.6241], ["Ga", 0.0015, 0.996, 0.6252], ["Ga", 0.1647, 0.3346, 0.6256], ["Ga", 0.3426, 0.6692, 0.6254], ["Ga", 0.3356, 0.164, 0.6219], ["Ga", 0.4992, 0.4966, 0.6222], ["Ga", 0.6727, 0.8359, 0.6191], ["Ga", 0.5008, 0.9914, 0.6265], ["Ga", 0.6548, 0.3219, 0.6255], ["Ga", 0.8297, 0.6657, 0.6239], ["Ga", 0.8345, 0.1617, 0.6203], ["N", 0.1692, 0.6625, 0.611], ["N", 0.3333, 0.9921, 0.6106], ["N", 0.1672, 0.1673, 0.6112], ["N", 0.3315, 0.4982, 0.6104], ["N", 0.5042, 0.8331, 0.6082], ["N", 0.4978, 0.3303, 0.6082], ["N", 0.666, 0.6643, 0.6089], ["N", 0.8429, 0.0015, 0.6068], ["N", 0.6645, 0.1601, 0.6105], ["N", 0.8262, 0.4937, 0.6116], ["N", 0.0, 0.8293, 0.6096], ["N", 0.9992, 0.3328, 0.6094], ["Ga", 0.1676, 0.6662, 0.5669], ["Ga", 0.3337, 0.9982, 0.5668], ["Ga", 0.1661, 0.1669, 0.5671], ["Ga", 0.3327, 0.4999, 0.5669], ["Ga", 0.4998, 0.8337, 0.5658], ["Ga", 0.5001, 0.333, 0.5656], ["Ga", 0.6668, 0.6659, 0.5656], ["Ga", 0.8355, 0.0006, 0.5648], ["Ga", 0.6653, 0.1654, 0.5668], ["Ga", 0.8318, 0.4987, 0.5672], ["Ga", 0.0001, 0.8333, 0.5664], ["Ga", 0.0006, 0.3337, 0.5661], ["N", 0.0, 0.5, 0.5522], ["N", 0.1667, 0.8333, 0.5522], ["N", 0.0, 0.0, 0.5522], ["N", 0.1667, 0.3333, 0.5522], ["N", 0.3333, 0.6667, 0.5522], ["N", 0.3333, 0.1667, 0.5522], ["N", 0.5, 0.5, 0.5522], ["N", 0.6667, 0.8333, 0.5522], ["N", 0.5, 0.0, 0.5522], ["N", 0.6667, 0.3333, 0.5522], ["N", 0.8333, 0.6667, 0.5522], ["N", 0.8333, 0.1667, 0.5522], ["Ga", 0.0, 0.5, 0.5086], ["Ga", 0.1667, 0.8333, 0.5086], ["Ga", 0.0, 0.0, 0.5086], ["Ga", 0.1667, 0.3333, 0.5086], ["Ga", 0.3333, 0.6667, 0.5086], ["Ga", 0.3333, 0.1667, 0.5086], ["Ga", 0.5, 0.5, 0.5086], ["Ga", 0.6667, 0.8333, 0.5086], ["Ga", 0.5, 0.0, 0.5086], ["Ga", 0.6667, 0.3333, 0.5086], ["Ga", 0.8333, 0.6667, 0.5086], ["Ga", 0.8333, 0.1667, 0.5086], ["N", 0.1667, 0.6667, 0.4944], ["N", 0.3333, 1.0, 0.4944], ["N", 0.1667, 0.1667, 0.4944], ["N", 0.3333, 0.5, 0.4944], ["N", 0.5, 0.8333, 0.4944], ["N", 0.5, 0.3333, 0.4944], ["N", 0.6667, 0.6667, 0.4944], ["N", 0.8333, 1.0, 0.4944], ["N", 0.6667, 0.1667, 0.4944], ["N", 0.8333, 0.5, 0.4944], ["N", 0.0, 0.8333, 0.4944], ["N", 1.0, 0.3333, 0.4944], ["Ga", 0.1667, 0.6667, 0.4509], ["Ga", 0.3333, 1.0, 0.4509], ["Ga", 0.1667, 0.1667, 0.4509], ["Ga", 0.3333, 0.5, 0.4509], ["Ga", 0.5, 0.8333, 0.4509], ["Ga", 0.5, 0.3333, 0.4509], ["Ga", 0.6667, 0.6667, 0.4509], ["Ga", 0.8333, 1.0, 0.4509], ["Ga", 0.6667, 0.1667, 0.4509], ["Ga", 0.8333, 0.5, 0.4509], ["Ga", 0.0, 0.8333, 0.4509], ["Ga", 1.0, 0.3333, 0.4509], ["N", 0.0, 0.5, 0.4366], ["N", 0.1667, 0.8333, 0.4366], ["N", 0.0, 0.0, 0.4366], ["N", 0.1667, 0.3333, 0.4366], ["N", 0.3333, 0.6667, 0.4366], ["N", 0.3333, 0.1667, 0.4366], ["N", 0.5, 0.5, 0.4366], ["N", 0.6667, 0.8333, 0.4366], ["N", 0.5, 0.0, 0.4366], ["N", 0.6667, 0.3333, 0.4366], ["N", 0.8333, 0.6667, 0.4366], ["N", 0.8333, 0.1667, 0.4366], ["Ga", 0.0, 0.5, 0.3931], ["Ga", 0.1667, 0.8333, 0.3931], ["Ga", 0.0, 0.0, 0.3931], ["Ga", 0.1667, 0.3333, 0.3931], ["Ga", 0.3333, 0.6667, 0.3931], ["Ga", 0.3333, 0.1667, 0.3931], ["Ga", 0.5, 0.5, 0.3931], ["Ga", 0.6667, 0.8333, 0.3931], ["Ga", 0.5, 0.0, 0.3931], ["Ga", 0.6667, 0.3333, 0.3931], ["Ga", 0.8333, 0.6667, 0.3931], ["Ga", 0.8333, 0.1667, 0.3931], ["N", 0.1667, 0.6667, 0.3788], ["N", 0.3333, 1.0, 0.3788], ["N", 0.1667, 0.1667, 0.3788], ["N", 0.3333, 0.5, 0.3788], ["N", 0.5, 0.8333, 0.3788], ["N", 0.5, 0.3333, 0.3788], ["N", 0.6667, 0.6667, 0.3788], ["N", 0.8333, 1.0, 0.3788], ["N", 0.6667, 0.1667, 0.3788], ["N", 0.8333, 0.5, 0.3788], ["N", 0.0, 0.8333, 0.3788], ["N", 1.0, 0.3333, 0.3788], ["H", 0.3333, 1.0, 0.3561], ["H", 0.1667, 0.1667, 0.3561], ["H", 0.3333, 0.5, 0.3561], ["H", 0.5, 0.8333, 0.3561], ["H", 0.6667, 0.6667, 0.3561], ["H", 0.6667, 0.1667, 0.3561], ["H", 0.8333, 0.5, 0.3561], ["H", 0.0, 0.8333, 0.3561], ["H", 1.0, 0.3333, 0.3561], ["Ga", 0.0, 0.5038, 0.9995], ["Ga", 0.1598, 0.8317, 0.9993], ["Ga", 0.0019, 0.0038, 0.0021], ["Ga", 0.166, 0.3329, 0.0014], ["Ga", 0.3285, 0.6642, 0.9999], ["Ga", 0.3328, 0.1758, 0.9998], ["Ga", 0.5084, 0.5007, 0.9999], ["Ga", 0.6646, 0.8327, 0.0036], ["Ga", 0.5011, 0.9972, 0.0002], ["Ga", 0.6699, 0.3346, 0.999], ["Ga", 0.8282, 0.6688, 0.0001], ["Ga", 0.8376, 0.1696, 0.0005], ["N", 0.1649, 0.6688, 0.0144], ["N", 0.3319, 0.0019, 0.0112], ["N", 0.1669, 0.1674, 0.0161], ["N", 0.338, 0.501, 0.0128], ["N", 0.4935, 0.8292, 0.0156], ["N", 0.5059, 0.3336, 0.0151], ["N", 0.6669, 0.6688, 0.0164], ["N", 0.8333, 0.0023, 0.0148], ["N", 0.6671, 0.1658, 0.0134], ["N", 0.832, 0.503, 0.0134], ["N", 0.9965, 0.8338, 0.0148], ["N", 0.0011, 0.3388, 0.0151], ["Ga", 0.1663, 0.6668, 0.0576], ["Ga", 0.3329, 0.0003, 0.0566], ["Ga", 0.1672, 0.1669, 0.0586], ["Ga", 0.3348, 0.5005, 0.0571], ["Ga", 0.4985, 0.8324, 0.0584], ["Ga", 0.5013, 0.3335, 0.0578], ["Ga", 0.6669, 0.6664, 0.0587], ["Ga", 0.8337, 0.0008, 0.0582], ["Ga", 0.6668, 0.1669, 0.0574], ["Ga", 0.833, 0.5003, 0.0573], ["Ga", 0.9993, 0.833, 0.0579], ["Ga", 0.0003, 0.3344, 0.058], ["N", 0.0, 0.5, 0.072], ["N", 0.1667, 0.8333, 0.072], ["N", 0.0, 0.0, 0.072], ["N", 0.1667, 0.3333, 0.072], ["N", 0.3333, 0.6667, 0.072], ["N", 0.3333, 0.1667, 0.072], ["N", 0.5, 0.5, 0.072], ["N", 0.6667, 0.8333, 0.072], ["N", 0.5, 0.0, 0.072], ["N", 0.6667, 0.3333, 0.072], ["N", 0.8333, 0.6667, 0.072], ["N", 0.8333, 0.1667, 0.072], ["Ga", 0.0, 0.5, 0.1156], ["Ga", 0.1667, 0.8333, 0.1156], ["Ga", 0.0, 0.0, 0.1156], ["Ga", 0.1667, 0.3333, 0.1156], ["Ga", 0.3333, 0.6667, 0.1156], ["Ga", 0.3333, 0.1667, 0.1156], ["Ga", 0.5, 0.5, 0.1156], ["Ga", 0.6667, 0.8333, 0.1156], ["Ga", 0.5, 0.0, 0.1156], ["Ga", 0.6667, 0.3333, 0.1156], ["Ga", 0.8333, 0.6667, 0.1156], ["Ga", 0.8333, 0.1667, 0.1156], ["N", 0.1667, 0.6667, 0.1298], ["N", 0.3333, 1.0, 0.1298], ["N", 0.1667, 0.1667, 0.1298], ["N", 0.3333, 0.5, 0.1298], ["N", 0.5, 0.8333, 0.1298], ["N", 0.5, 0.3333, 0.1298], ["N", 0.6667, 0.6667, 0.1298], ["N", 0.8333, 1.0, 0.1298], ["N", 0.6667, 0.1667, 0.1298], ["N", 0.8333, 0.5, 0.1298], ["N", 0.0, 0.8333, 0.1298], ["N", 1.0, 0.3333, 0.1298], ["Ga", 0.1667, 0.6667, 0.1733], ["Ga", 0.3333, 1.0, 0.1733], ["Ga", 0.1667, 0.1667, 0.1733], ["Ga", 0.3333, 0.5, 0.1733], ["Ga", 0.5, 0.8333, 0.1733], ["Ga", 0.5, 0.3333, 0.1733], ["Ga", 0.6667, 0.6667, 0.1733], ["Ga", 0.8333, 1.0, 0.1733], ["Ga", 0.6667, 0.1667, 0.1733], ["Ga", 0.8333, 0.5, 0.1733], ["Ga", 0.0, 0.8333, 0.1733], ["Ga", 1.0, 0.3333, 0.1733], ["N", 0.0, 0.5, 0.1876], ["N", 0.1667, 0.8333, 0.1876], ["N", 0.0, 0.0, 0.1876], ["N", 0.1667, 0.3333, 0.1876], ["N", 0.3333, 0.6667, 0.1876], ["N", 0.3333, 0.1667, 0.1876], ["N", 0.5, 0.5, 0.1876], ["N", 0.6667, 0.8333, 0.1876], ["N", 0.5, 0.0, 0.1876], ["N", 0.6667, 0.3333, 0.1876], ["N", 0.8333, 0.6667, 0.1876], ["N", 0.8333, 0.1667, 0.1876], ["Ga", 0.0, 0.5, 0.2311], ["Ga", 0.1667, 0.8333, 0.2311], ["Ga", 0.0, 0.0, 0.2311], ["Ga", 0.1667, 0.3333, 0.2311], ["Ga", 0.3333, 0.6667, 0.2311], ["Ga", 0.3333, 0.1667, 0.2311], ["Ga", 0.5, 0.5, 0.2311], ["Ga", 0.6667, 0.8333, 0.2311], ["Ga", 0.5, 0.0, 0.2311], ["Ga", 0.6667, 0.3333, 0.2311], ["Ga", 0.8333, 0.6667, 0.2311], ["Ga", 0.8333, 0.1667, 0.2311], ["N", 0.1667, 0.6667, 0.2454], ["N", 0.3333, 1.0, 0.2454], ["N", 0.1667, 0.1667, 0.2454], ["N", 0.3333, 0.5, 0.2454], ["N", 0.5, 0.8333, 0.2454], ["N", 0.5, 0.3333, 0.2454], ["N", 0.6667, 0.6667, 0.2454], ["N", 0.8333, 1.0, 0.2454], ["N", 0.6667, 0.1667, 0.2454], ["N", 0.8333, 0.5, 0.2454], ["N", 0.0, 0.8333, 0.2454], ["N", 1.0, 0.3333, 0.2454], ["H", 0.3333, 1.0, 0.268], ["H", 0.1667, 0.1667, 0.268], ["H", 0.3333, 0.5, 0.268], ["H", 0.5, 0.8333, 0.268], ["H", 0.6667, 0.6667, 0.268], ["H", 0.6667, 0.1667, 0.268], ["H", 0.8333, 0.5, 0.268], ["H", 0.0, 0.8333, 0.268], ["H", 1.0, 0.3333, 0.268], ["O", 0.4028, 0.7869, 0.8383], ["O", 0.5744, 0.5619, 0.7563], ["O", 0.5558, 0.135, 0.7902], ["O", 0.0705, 0.3378, 0.8566], ["Al", 0.2998, 0.3431, 0.9343], ["O", 0.5081, 0.8212, 0.7093], ["Al", 0.8088, 0.806, 0.6885], ["O", 0.362, 0.2661, 0.9634], ["O", 0.4518, 0.3426, 0.9131], ["O", 0.5103, 0.48, 0.6619], ["O", 0.3499, 0.0193, 0.8176], ["O", 0.9794, 0.4386, 0.8217], ["Al", 0.0694, 0.368, 0.8969], ["Al", 0.5936, 0.8831, 0.845], ["O", 0.124, 0.7715, 0.8058], ["B", 0.4662, 0.185, 0.6783], ["O", 0.5861, 0.2571, 0.6628], ["Al", 0.8467, 0.3335, 0.9426], ["O", 0.524, 0.9449, 0.961], ["O", 0.4035, 0.6985, 0.664], ["O", 0.5212, 0.8279, 0.92], ["O", 0.817, 0.7071, 0.9582], ["O", 0.4275, 0.0902, 0.9396], ["B", 0.8183, 0.9721, 0.8051], ["Al", 0.7048, 0.6659, 0.8525], ["O", 0.1239, 0.7805, 0.6658], ["O", 0.0972, 0.7947, 0.9598], ["Al", 0.43, 0.9459, 0.9279], ["O", 0.397, 0.5063, 0.7046], ["O", 0.0626, 0.3332, 0.7182], ["Al", 0.6963, 0.2614, 0.7711], ["B", 0.9549, 0.9919, 0.8931], ["O", 0.6819, 0.8963, 0.8126], ["O", 0.3162, 0.3838, 0.7592], ["B", 0.7099, 0.2491, 0.7201], ["Al", 0.0017, 0.1596, 0.9411], ["O", 0.8468, 0.0709, 0.751], ["O", 0.8977, 0.0382, 0.9129], ["O", 0.6903, 0.4131, 0.7884], ["O", 0.6446, 0.8132, 0.9631], ["O", 0.8424, 0.6807, 0.6654], ["O", 0.3365, 0.6068, 0.7518], ["O", 0.105, 0.6364, 0.7648], ["O", 0.4206, 0.3254, 0.809], ["O", 0.2556, 0.8116, 0.9163], ["Al", 0.1761, 0.0581, 0.6856], ["B", 0.194, 0.8162, 0.6934], ["O", 0.605, 0.4746, 0.855], ["O", 0.6514, 0.123, 0.736], ["Al", 0.5126, 0.6579, 0.7317], ["O", 0.6374, 0.8097, 0.7527], ["O", 0.8793, 0.3211, 0.7679], ["O", 0.1503, 0.3081, 0.9617], ["O", 0.7434, 0.8801, 0.6576], ["Al", 0.5985, 0.4522, 0.815], ["B", 0.3322, 0.6508, 0.8511], ["Al", 0.5198, 0.6807, 0.9007], ["O", 0.7881, 0.9756, 0.7017], ["O", 0.8547, 0.1416, 0.6617], ["O", 0.9063, 0.1043, 0.8139], ["O", 0.8634, 0.8943, 0.7876], ["Al", 0.6768, 0.969, 0.7327], ["B", 0.0836, 0.4481, 0.8381], ["O", 0.6306, 0.6637, 0.6991], ["O", 0.4592, 0.1551, 0.7074], ["B", 0.5714, 0.8593, 0.9488], ["Al", 0.7071, 0.7254, 0.7771], ["Al", 0.9447, 0.9817, 0.7535], ["Al", 0.5017, 0.2665, 0.9421], ["Al", 0.2583, 0.2227, 0.7772], ["O", 0.3298, 0.2633, 0.8594], ["O", 0.6801, 0.3198, 0.9561], ["O", 0.6717, 0.6381, 0.8129], ["Al", 0.4916, 0.324, 0.8764], ["O", 0.0167, 0.9789, 0.666], ["O", 0.3345, 0.133, 0.6627], ["O", 0.1977, 0.819, 0.8647], ["O", 0.3726, 0.6105, 0.8751], ["O", 0.1617, 0.5393, 0.9161], ["Al", 0.9583, 0.6263, 0.6805], ["O", 0.8082, 0.2897, 0.7], ["O", 0.5592, 0.2126, 0.8732], ["O", 0.998, 0.0358, 0.8655], ["O", 0.5859, 0.5191, 0.9625], ["O", 0.8656, 0.1926, 0.9597], ["O", 0.9767, 0.4856, 0.6655], ["Al", 0.3595, 0.0325, 0.735], ["Al", 0.2216, 0.3522, 0.7009], ["Al", 0.0375, 0.1664, 0.84], ["O", 0.1356, 0.3515, 0.6658], ["O", 0.2737, 0.6519, 0.9594], ["O", 0.9452, 0.6528, 0.7172], ["Al", 0.9904, 0.2447, 0.754], ["O", 0.9796, 0.8793, 0.9048], ["O", 0.3694, 0.5332, 0.9306], ["B", 0.2708, 0.5714, 0.9357], ["O", 0.0622, 0.8271, 0.7579], ["O", 0.6245, 0.043, 0.8584], ["O", 0.2162, 0.9397, 0.7062], ["O", 0.014, 0.0106, 0.9607], ["B", 0.9389, 0.7434, 0.7384], ["O", 0.6833, 0.347, 0.7358], ["O", 0.1324, 0.4112, 0.775], ["O", 0.904, 0.3245, 0.9079], ["O", 0.0896, 0.1442, 0.7611], ["O", 0.3451, 0.1201, 0.769], ["O", 0.3583, 0.8933, 0.753], ["O", 0.1875, 0.2086, 0.8166], ["B", 0.4201, 0.0891, 0.7932], ["B", 0.7941, 0.0082, 0.673], ["B", 0.4674, 0.822, 0.6797], ["O", 0.9717, 0.6663, 0.9096], ["Al", 0.981, 0.8482, 0.9443], ["O", 0.2182, 0.721, 0.7058], ["Al", 0.2669, 0.8473, 0.8289], ["O", 0.1419, 0.2682, 0.9111], ["O", 0.6307, 0.7663, 0.8668], ["O", 0.2159, 0.1979, 0.707], ["Al", 0.6867, 0.4924, 0.7533], ["B", 0.0969, 0.7537, 0.777], ["O", 0.4964, 0.9478, 0.6666], ["O", 0.824, 0.664, 0.759], ["B", 0.5423, 0.0853, 0.8706], ["O", 0.6519, 0.6551, 0.9174], ["Al", 0.0161, 0.473, 0.7841], ["Al", 0.967, 0.3264, 0.6842], ["B", 0.6775, 0.6301, 0.9453], ["B", 0.3171, 0.2668, 0.8305], ["B", 0.5134, 0.5499, 0.6861], ["Al", 0.2701, 0.7218, 0.7425], ["O", 0.423, 0.973, 0.8872], ["O", 0.2108, 0.5684, 0.8357], ["O", 0.9746, 0.5008, 0.9584], ["O", 0.8676, 0.7109, 0.8659], ["Al", 0.0942, 0.6562, 0.9341], ["B", 0.2649, 0.4682, 0.7627], ["B", 0.2821, 0.8633, 0.8876], ["B", 0.9399, 0.7423, 0.891], ["O", 0.914, 0.8548, 0.7239]]}, "structure_after_r2scan": {"lattice_angstrom": [[9.567, 5.524, 0.0], [-9.567, 5.524, 0.0], [0.0, 0.0, 44.95]], "sites_fractional": [["Ga", 0.9979, 0.4972, 0.6241], ["Ga", 0.1637, 0.8275, 0.6245], ["Ga", 0.0023, 0.9973, 0.6252], ["Ga", 0.1645, 0.3356, 0.6259], ["Ga", 0.3424, 0.6697, 0.6256], ["Ga", 0.3357, 0.1649, 0.6221], ["Ga", 0.4986, 0.4968, 0.6226], ["Ga", 0.6727, 0.8363, 0.6194], ["Ga", 0.5004, 0.992, 0.6267], ["Ga", 0.6551, 0.3225, 0.6257], ["Ga", 0.8295, 0.6663, 0.6243], ["Ga", 0.8345, 0.1622, 0.6206], ["N", 0.1691, 0.6634, 0.6112], ["N", 0.3331, 0.9929, 0.6108], ["N", 0.1678, 0.1686, 0.6112], ["N", 0.3315, 0.499, 0.6105], ["N", 0.5044, 0.8337, 0.6084], ["N", 0.4981, 0.3311, 0.6084], ["N", 0.6657, 0.6646, 0.6091], ["N", 0.8429, 0.0024, 0.6069], ["N", 0.6645, 0.1608, 0.6106], ["N", 0.8265, 0.4947, 0.6117], ["N", 1.0, 0.8297, 0.6097], ["N", 0.999, 0.3335, 0.6095], ["Ga", 0.1676, 0.6664, 0.5672], ["Ga", 0.3336, 0.9982, 0.567], ["Ga", 0.1662, 0.1672, 0.5672], ["Ga", 0.3326, 0.5, 0.567], ["Ga", 0.4999, 0.8338, 0.566], ["Ga", 0.5001, 0.3332, 0.5659], ["Ga", 0.6668, 0.666, 0.5659], ["Ga", 0.8355, 0.0008, 0.5649], ["Ga", 0.6653, 0.1655, 0.5669], ["Ga", 0.8317, 0.4989, 0.5674], ["Ga", 0.0001, 0.8333, 0.5666], ["Ga", 0.0006, 0.3339, 0.5663], ["N", 0.0, 0.5, 0.5522], ["N", 0.1667, 0.8333, 0.5522], ["N", 0.0, 0.0, 0.5522], ["N", 0.1667, 0.3333, 0.5522], ["N", 0.3333, 0.6667, 0.5522], ["N", 0.3333, 0.1667, 0.5522], ["N", 0.5, 0.5, 0.5522], ["N", 0.6667, 0.8333, 0.5522], ["N", 0.5, 0.0, 0.5522], ["N", 0.6667, 0.3333, 0.5522], ["N", 0.8333, 0.6667, 0.5522], ["N", 0.8333, 0.1667, 0.5522], ["Ga", 0.0, 0.5, 0.5086], ["Ga", 0.1667, 0.8333, 0.5086], ["Ga", 0.0, 0.0, 0.5086], ["Ga", 0.1667, 0.3333, 0.5086], ["Ga", 0.3333, 0.6667, 0.5086], ["Ga", 0.3333, 0.1667, 0.5086], ["Ga", 0.5, 0.5, 0.5086], ["Ga", 0.6667, 0.8333, 0.5086], ["Ga", 0.5, 0.0, 0.5086], ["Ga", 0.6667, 0.3333, 0.5086], ["Ga", 0.8333, 0.6667, 0.5086], ["Ga", 0.8333, 0.1667, 0.5086], ["N", 0.1667, 0.6667, 0.4944], ["N", 0.3333, 1.0, 0.4944], ["N", 0.1667, 0.1667, 0.4944], ["N", 0.3333, 0.5, 0.4944], ["N", 0.5, 0.8333, 0.4944], ["N", 0.5, 0.3333, 0.4944], ["N", 0.6667, 0.6667, 0.4944], ["N", 0.8333, 1.0, 0.4944], ["N", 0.6667, 0.1667, 0.4944], ["N", 0.8333, 0.5, 0.4944], ["N", 0.0, 0.8333, 0.4944], ["N", 1.0, 0.3333, 0.4944], ["Ga", 0.1667, 0.6667, 0.4509], ["Ga", 0.3333, 1.0, 0.4509], ["Ga", 0.1667, 0.1667, 0.4509], ["Ga", 0.3333, 0.5, 0.4509], ["Ga", 0.5, 0.8333, 0.4509], ["Ga", 0.5, 0.3333, 0.4509], ["Ga", 0.6667, 0.6667, 0.4509], ["Ga", 0.8333, 1.0, 0.4509], ["Ga", 0.6667, 0.1667, 0.4509], ["Ga", 0.8333, 0.5, 0.4509], ["Ga", 0.0, 0.8333, 0.4509], ["Ga", 1.0, 0.3333, 0.4509], ["N", 0.0, 0.5, 0.4366], ["N", 0.1667, 0.8333, 0.4366], ["N", 0.0, 0.0, 0.4366], ["N", 0.1667, 0.3333, 0.4366], ["N", 0.3333, 0.6667, 0.4366], ["N", 0.3333, 0.1667, 0.4366], ["N", 0.5, 0.5, 0.4366], ["N", 0.6667, 0.8333, 0.4366], ["N", 0.5, 0.0, 0.4366], ["N", 0.6667, 0.3333, 0.4366], ["N", 0.8333, 0.6667, 0.4366], ["N", 0.8333, 0.1667, 0.4366], ["Ga", 0.0, 0.5, 0.3931], ["Ga", 0.1667, 0.8333, 0.3931], ["Ga", 0.0, 0.0, 0.3931], ["Ga", 0.1667, 0.3333, 0.3931], ["Ga", 0.3333, 0.6667, 0.3931], ["Ga", 0.3333, 0.1667, 0.3931], ["Ga", 0.5, 0.5, 0.3931], ["Ga", 0.6667, 0.8333, 0.3931], ["Ga", 0.5, 0.0, 0.3931], ["Ga", 0.6667, 0.3333, 0.3931], ["Ga", 0.8333, 0.6667, 0.3931], ["Ga", 0.8333, 0.1667, 0.3931], ["N", 0.1667, 0.6667, 0.3788], ["N", 0.3333, 1.0, 0.3788], ["N", 0.1667, 0.1667, 0.3788], ["N", 0.3333, 0.5, 0.3788], ["N", 0.5, 0.8333, 0.3788], ["N", 0.5, 0.3333, 0.3788], ["N", 0.6667, 0.6667, 0.3788], ["N", 0.8333, 1.0, 0.3788], ["N", 0.6667, 0.1667, 0.3788], ["N", 0.8333, 0.5, 0.3788], ["N", 0.0, 0.8333, 0.3788], ["N", 1.0, 0.3333, 0.3788], ["H", 0.3333, 1.0, 0.3561], ["H", 0.1667, 0.1667, 0.3561], ["H", 0.3333, 0.5, 0.3561], ["H", 0.5, 0.8333, 0.3561], ["H", 0.6667, 0.6667, 0.3561], ["H", 0.6667, 0.1667, 0.3561], ["H", 0.8333, 0.5, 0.3561], ["H", 0.0, 0.8333, 0.3561], ["H", 1.0, 0.3333, 0.3561], ["Ga", 0.0009, 0.5058, 0.9994], ["Ga", 0.1602, 0.8332, 0.9996], ["Ga", 0.0018, 0.0039, 0.0013], ["Ga", 0.1659, 0.3336, 0.0013], ["Ga", 0.3288, 0.6657, 0.9998], ["Ga", 0.3331, 0.177, 0.9995], ["Ga", 0.5086, 0.5015, 0.9996], ["Ga", 0.6646, 0.8338, 0.0034], ["Ga", 0.5014, 0.9986, 0.0002], ["Ga", 0.6706, 0.3362, 0.999], ["Ga", 0.8284, 0.6698, 1.0], ["Ga", 0.8379, 0.1712, 0.0003], ["N", 0.1656, 0.6703, 0.0145], ["N", 0.3328, 0.0033, 0.0113], ["N", 0.1666, 0.1674, 0.0159], ["N", 0.3384, 0.5023, 0.0127], ["N", 0.494, 0.8305, 0.0156], ["N", 0.5063, 0.3347, 0.015], ["N", 0.6671, 0.6697, 0.0162], ["N", 0.8339, 0.0035, 0.0145], ["N", 0.6675, 0.1672, 0.0134], ["N", 0.8328, 0.5046, 0.0135], ["N", 0.9962, 0.8347, 0.0148], ["N", 0.0016, 0.3405, 0.015], ["Ga", 0.1662, 0.6669, 0.0576], ["Ga", 0.333, 0.0006, 0.0566], ["Ga", 0.1669, 0.1667, 0.0584], ["Ga", 0.3347, 0.5007, 0.057], ["Ga", 0.4984, 0.8324, 0.0583], ["Ga", 0.5013, 0.3336, 0.0577], ["Ga", 0.6669, 0.6665, 0.0585], ["Ga", 0.834, 0.001, 0.058], ["Ga", 0.6669, 0.167, 0.0573], ["Ga", 0.8331, 0.5006, 0.0572], ["Ga", 0.9991, 0.8332, 0.0578], ["Ga", 0.0003, 0.3347, 0.0579], ["N", 0.0, 0.5, 0.072], ["N", 0.1667, 0.8333, 0.072], ["N", 0.0, 0.0, 0.072], ["N", 0.1667, 0.3333, 0.072], ["N", 0.3333, 0.6667, 0.072], ["N", 0.3333, 0.1667, 0.072], ["N", 0.5, 0.5, 0.072], ["N", 0.6667, 0.8333, 0.072], ["N", 0.5, 0.0, 0.072], ["N", 0.6667, 0.3333, 0.072], ["N", 0.8333, 0.6667, 0.072], ["N", 0.8333, 0.1667, 0.072], ["Ga", 0.0, 0.5, 0.1156], ["Ga", 0.1667, 0.8333, 0.1156], ["Ga", 0.0, 0.0, 0.1156], ["Ga", 0.1667, 0.3333, 0.1156], ["Ga", 0.3333, 0.6667, 0.1156], ["Ga", 0.3333, 0.1667, 0.1156], ["Ga", 0.5, 0.5, 0.1156], ["Ga", 0.6667, 0.8333, 0.1156], ["Ga", 0.5, 0.0, 0.1156], ["Ga", 0.6667, 0.3333, 0.1156], ["Ga", 0.8333, 0.6667, 0.1156], ["Ga", 0.8333, 0.1667, 0.1156], ["N", 0.1667, 0.6667, 0.1298], ["N", 0.3333, 1.0, 0.1298], ["N", 0.1667, 0.1667, 0.1298], ["N", 0.3333, 0.5, 0.1298], ["N", 0.5, 0.8333, 0.1298], ["N", 0.5, 0.3333, 0.1298], ["N", 0.6667, 0.6667, 0.1298], ["N", 0.8333, 1.0, 0.1298], ["N", 0.6667, 0.1667, 0.1298], ["N", 0.8333, 0.5, 0.1298], ["N", 0.0, 0.8333, 0.1298], ["N", 1.0, 0.3333, 0.1298], ["Ga", 0.1667, 0.6667, 0.1733], ["Ga", 0.3333, 1.0, 0.1733], ["Ga", 0.1667, 0.1667, 0.1733], ["Ga", 0.3333, 0.5, 0.1733], ["Ga", 0.5, 0.8333, 0.1733], ["Ga", 0.5, 0.3333, 0.1733], ["Ga", 0.6667, 0.6667, 0.1733], ["Ga", 0.8333, 1.0, 0.1733], ["Ga", 0.6667, 0.1667, 0.1733], ["Ga", 0.8333, 0.5, 0.1733], ["Ga", 0.0, 0.8333, 0.1733], ["Ga", 1.0, 0.3333, 0.1733], ["N", 0.0, 0.5, 0.1876], ["N", 0.1667, 0.8333, 0.1876], ["N", 0.0, 0.0, 0.1876], ["N", 0.1667, 0.3333, 0.1876], ["N", 0.3333, 0.6667, 0.1876], ["N", 0.3333, 0.1667, 0.1876], ["N", 0.5, 0.5, 0.1876], ["N", 0.6667, 0.8333, 0.1876], ["N", 0.5, 0.0, 0.1876], ["N", 0.6667, 0.3333, 0.1876], ["N", 0.8333, 0.6667, 0.1876], ["N", 0.8333, 0.1667, 0.1876], ["Ga", 0.0, 0.5, 0.2311], ["Ga", 0.1667, 0.8333, 0.2311], ["Ga", 0.0, 0.0, 0.2311], ["Ga", 0.1667, 0.3333, 0.2311], ["Ga", 0.3333, 0.6667, 0.2311], ["Ga", 0.3333, 0.1667, 0.2311], ["Ga", 0.5, 0.5, 0.2311], ["Ga", 0.6667, 0.8333, 0.2311], ["Ga", 0.5, 0.0, 0.2311], ["Ga", 0.6667, 0.3333, 0.2311], ["Ga", 0.8333, 0.6667, 0.2311], ["Ga", 0.8333, 0.1667, 0.2311], ["N", 0.1667, 0.6667, 0.2454], ["N", 0.3333, 1.0, 0.2454], ["N", 0.1667, 0.1667, 0.2454], ["N", 0.3333, 0.5, 0.2454], ["N", 0.5, 0.8333, 0.2454], ["N", 0.5, 0.3333, 0.2454], ["N", 0.6667, 0.6667, 0.2454], ["N", 0.8333, 1.0, 0.2454], ["N", 0.6667, 0.1667, 0.2454], ["N", 0.8333, 0.5, 0.2454], ["N", 0.0, 0.8333, 0.2454], ["N", 1.0, 0.3333, 0.2454], ["H", 0.3333, 1.0, 0.268], ["H", 0.1667, 0.1667, 0.268], ["H", 0.3333, 0.5, 0.268], ["H", 0.5, 0.8333, 0.268], ["H", 0.6667, 0.6667, 0.268], ["H", 0.6667, 0.1667, 0.268], ["H", 0.8333, 0.5, 0.268], ["H", 0.0, 0.8333, 0.268], ["H", 1.0, 0.3333, 0.268], ["O", 0.4023, 0.7961, 0.8397], ["O", 0.5733, 0.5642, 0.7561], ["O", 0.5546, 0.1383, 0.7903], ["O", 0.0713, 0.3452, 0.8565], ["Al", 0.2984, 0.3454, 0.9343], ["O", 0.5052, 0.8225, 0.7097], ["Al", 0.8027, 0.8038, 0.6892], ["O", 0.3614, 0.27, 0.9635], ["O", 0.4507, 0.3454, 0.9132], ["O", 0.5031, 0.4785, 0.6623], ["O", 0.35, 0.028, 0.8184], ["O", 0.9783, 0.4439, 0.8218], ["Al", 0.0691, 0.3726, 0.8968], ["Al", 0.5942, 0.8894, 0.8456], ["O", 0.1231, 0.781, 0.8066], ["B", 0.4663, 0.1878, 0.6786], ["O", 0.5862, 0.2596, 0.663], ["Al", 0.8483, 0.3385, 0.9425], ["O", 0.5235, 0.9452, 0.9612], ["O", 0.4019, 0.6997, 0.6643], ["O", 0.5237, 0.8327, 0.9197], ["O", 0.8167, 0.7085, 0.9582], ["O", 0.4336, 0.0974, 0.9414], ["B", 0.8158, 0.9781, 0.8049], ["Al", 0.7064, 0.671, 0.8522], ["O", 0.1225, 0.7808, 0.6662], ["O", 0.0997, 0.799, 0.9603], ["Al", 0.433, 0.9529, 0.9283], ["O", 0.3916, 0.5074, 0.7051], ["O", 0.06, 0.3341, 0.7185], ["Al", 0.6951, 0.2648, 0.7715], ["B", 0.9494, 0.999, 0.8927], ["O", 0.68, 0.9048, 0.8129], ["O", 0.3157, 0.3884, 0.7604], ["B", 0.7081, 0.2505, 0.7203], ["Al", 0.0006, 0.1613, 0.9409], ["O", 0.8468, 0.0735, 0.7509], ["O", 0.8934, 0.0454, 0.9128], ["O", 0.6878, 0.416, 0.7888], ["O", 0.6434, 0.8135, 0.963], ["O", 0.8401, 0.6812, 0.6658], ["O", 0.335, 0.6109, 0.7524], ["O", 0.1035, 0.6425, 0.7658], ["O", 0.4187, 0.3279, 0.8095], ["O", 0.2588, 0.8185, 0.9168], ["Al", 0.1771, 0.0617, 0.6859], ["B", 0.1924, 0.8177, 0.694], ["O", 0.6034, 0.4803, 0.855], ["O", 0.6503, 0.1249, 0.7362], ["Al", 0.5094, 0.6604, 0.732], ["O", 0.6349, 0.8119, 0.7531], ["O", 0.8776, 0.3237, 0.7683], ["O", 0.1486, 0.3075, 0.9617], ["O", 0.7451, 0.8811, 0.6577], ["Al", 0.596, 0.4566, 0.815], ["B", 0.3308, 0.6596, 0.8523], ["Al", 0.5228, 0.6861, 0.9002], ["O", 0.7827, 0.9745, 0.7019], ["O", 0.8538, 0.1424, 0.662], ["O", 0.9051, 0.1117, 0.813], ["O", 0.86, 0.8981, 0.7877], ["Al", 0.6751, 0.9713, 0.7331], ["B", 0.0817, 0.4565, 0.8388], ["O", 0.6251, 0.6635, 0.6993], ["O", 0.4589, 0.1583, 0.7078], ["B", 0.5715, 0.8609, 0.9485], ["Al", 0.7065, 0.728, 0.7769], ["Al", 0.945, 0.9845, 0.7539], ["Al", 0.5038, 0.2742, 0.9424], ["Al", 0.2573, 0.2263, 0.7778], ["O", 0.3294, 0.2642, 0.8599], ["O", 0.6829, 0.3259, 0.9561], ["O", 0.6709, 0.6424, 0.8128], ["Al", 0.4924, 0.329, 0.8765], ["O", 0.0202, 0.984, 0.6658], ["O", 0.3348, 0.1361, 0.6629], ["O", 0.1977, 0.8321, 0.8657], ["O", 0.3753, 0.6165, 0.8752], ["O", 0.1628, 0.5452, 0.9158], ["Al", 0.9564, 0.6272, 0.681], ["O", 0.8059, 0.2912, 0.7001], ["O", 0.565, 0.222, 0.8736], ["O", 0.9905, 0.0418, 0.865], ["O", 0.5867, 0.5192, 0.9623], ["O", 0.8662, 0.197, 0.9596], ["O", 0.9745, 0.4864, 0.6657], ["Al", 0.3577, 0.0361, 0.7353], ["Al", 0.2176, 0.3532, 0.701], ["Al", 0.0338, 0.1732, 0.8396], ["O", 0.1332, 0.3524, 0.666], ["O", 0.2731, 0.6549, 0.9594], ["O", 0.9472, 0.6579, 0.7175], ["Al", 0.9889, 0.247, 0.7546], ["O", 0.9756, 0.8874, 0.9042], ["O", 0.3684, 0.5356, 0.9308], ["B", 0.2709, 0.5751, 0.9356], ["O", 0.0598, 0.8331, 0.7585], ["O", 0.6272, 0.0486, 0.8599], ["O", 0.215, 0.9422, 0.7065], ["O", 0.0116, 0.009, 0.9599], ["B", 0.9374, 0.7467, 0.7387], ["O", 0.6828, 0.3496, 0.7361], ["O", 0.1301, 0.4156, 0.7752], ["O", 0.9047, 0.3315, 0.9077], ["O", 0.0892, 0.147, 0.7615], ["O", 0.344, 0.124, 0.7693], ["O", 0.3573, 0.8981, 0.7536], ["O", 0.1855, 0.2128, 0.8172], ["B", 0.4192, 0.0939, 0.7935], ["B", 0.7932, 0.0087, 0.6732], ["B", 0.4656, 0.8233, 0.6801], ["O", 0.9752, 0.6826, 0.9111], ["Al", 0.9804, 0.8455, 0.9431], ["O", 0.2176, 0.7237, 0.7066], ["Al", 0.2652, 0.8566, 0.8297], ["O", 0.1407, 0.2721, 0.911], ["O", 0.634, 0.7724, 0.8667], ["O", 0.2148, 0.2007, 0.7072], ["Al", 0.6854, 0.4945, 0.7535], ["B", 0.0953, 0.7609, 0.7778], ["O", 0.4955, 0.9492, 0.6668], ["O", 0.8236, 0.6658, 0.7593], ["B", 0.546, 0.0936, 0.8714], ["O", 0.652, 0.6575, 0.9174], ["Al", 0.0135, 0.4766, 0.7843], ["Al", 0.9643, 0.3273, 0.6847], ["B", 0.6779, 0.6312, 0.9452], ["B", 0.3151, 0.269, 0.831], ["B", 0.5074, 0.5498, 0.6865], ["Al", 0.2685, 0.7261, 0.7435], ["O", 0.4246, 0.9841, 0.8881], ["O", 0.2057, 0.5809, 0.8379], ["O", 0.9768, 0.5058, 0.9583], ["O", 0.8689, 0.7147, 0.8658], ["Al", 0.0981, 0.6625, 0.9344], ["B", 0.2635, 0.4723, 0.7633], ["B", 0.2837, 0.8738, 0.8883], ["B", 0.9412, 0.7527, 0.8908], ["O", 0.9096, 0.8557, 0.7242]]}, "definitions": "The barrier for holes is the channel's valence edge less the insulator's, and that for electrons is the insulator's conduction edge less the channel's. By our own rule, the glass's valence edge passes over one filled level for every 20 anions, which in oxides usually puts it 0.2 to 0.7 eV under the highest, and with nitrogen can put it further. Its conduction edge passes over up to as many empty levels that are spread over fewer than ten atoms.", "run_times": ["r²SCAN and HSE06 on the channel's crystal (4 atoms): 11 s on 16 vCPUs (Intel Xeon).", "melt, quench and vibrations of the glass with PET-MAD, 6 runs (125 atoms): 1,230 to 2,895 s each on 4 vCPUs (AMD EPYC, Intel Xeon).", "r²SCAN relaxation of the glass in the DFT code, 6 runs (125 atoms): 151 to 278 s each on 16 vCPUs (AMD EPYC).", "levels of the glass in the DFT code, once with HSE06 and twice with dielectric-dependent PBE0, 6 runs (125 atoms): 172 to 465 s each on 16 vCPUs (AMD EPYC, Intel Xeon).", "melt and quench of the insulator on the channel with PET-MAD, 10 runs (307 atoms): 776 to 2,250 s each on 16 vCPUs (AMD EPYC, Intel Xeon).", "r²SCAN relaxation of the stack in the DFT code, 10 runs (397 atoms): 310 to 923 s each on 16 vCPUs (AMD EPYC)."]}